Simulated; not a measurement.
{"formula": "Sr5Sn3", "space_group": "I4/mcm", "property": "surface energy and work function", "of": {"face": "(1 1 2)", "termination": "half a plane of Sr, with Sr at 0.67 Å beneath it as cut"}, "method": {"name": "r²SCAN on a slab", "program": "dft", "known_error": "In our r²SCAN tests, work functions were 0.2 eV too low on average and up to 0.7 (37 faces of 16 crystals), and five elements' mean surface energies within 21% of measurement; compounds' are untested."}, "notes": ["The surface stress is rough: in our test on one face of a metal, it went from 0.8 to 1.9 N/m with the mesh and the thickness.", "The cut leaves half of one plane on each side, and a face that ends in a whole plane can have very different values.", "The cut breaks 12.9 Sr–Sn (3.37 to 4.11 Å) and 9.6 Sr–Sr (3.91 to 4.35 Å) bonds per nm², for the two new faces together.", "The slab is bare and stoichiometric. A learned potential (PET-OMat) chose its cut and starting positions, from which r²SCAN relaxed it. A reconstruction may have been missed, and no other thickness was tried.", "The values leave out spin–orbit coupling."], "caution": "The crystal's structure or ground state is in some doubt; see the notes after the results.", "structure": {"cell": {"a": 8.608, "c": 16.438}, "sites": [["Sr", "4c", 0, 0, 0], ["Sr", "16l", 0.1787, 0.6787, 0.1401], ["Sn", "4a", 0, 0, 0.25], ["Sn", "8h", 0.3803, 0.8803, 0]], "relaxed_in": "r²SCAN", "starting_structure": "a measured one from the Crystallography Open Database", "slab": {"atoms": 48, "thickness_A": 14.7, "surface_cell": {"a": 10.23, "b": 12.17, "gamma": 90.0}}}, "values": {"surface_energy_J_per_m2": 0.58, "work_function_eV": 2.25, "tensile_surface_stress_averaged_over_directions_N_per_m": 0.5, "outer_atoms_move_out_from_slab_middle_A": {"Sr": -0.33}}, "ground_state": {"method": "r²SCAN", "program": "dft", "energy_above_hull_meV_per_atom": 4, "magnetic_order": "none"}, "notes_on_the_results": {"notes": ["Another cut of this face gives 0.6 J/m², as the mean of its two sides.", "The remaining notes are on the crystal's structure and ground state.", "The ground state's bands, in r²SCAN, touch or overlap only slightly, and that functional can close a real gap.", "Spin–orbit coupling takes the ground state's density of states at the Fermi level from 0.17 to 0.12 per eV per atom."]}, "run_times": {"this_property": ["The learned potential PET-OMat, first guess at the structure, which DFT may not use (16 atoms): 8 s on 4 vCPUs (AMD EPYC).", "The learned potential PET-OMat, screening and relaxations of candidate slabs, 3 runs (at most 112 atoms): from 42 s (1 face) to 5.6 min (14 faces) on 16 vCPUs, summing to 8.2 min.", "r²SCAN relaxation in a fixed cell, 6 runs (cell with vacuum): from 37 s (32 atoms, 25 k-points, 4 steps) to 2.5 min (64 atoms, 12 k-points, 5 steps) on 16 vCPUs (AMD EPYC), summing to 10 min.", "r²SCAN single point, 10 runs: from 34 s (32 atoms, 49 k-points, cell with vacuum) to 4.9 min (32 atoms, 42 k-points, cell with vacuum) on 16 vCPUs, summing to 19 min.", "Together these used 9.9 vCPU-hours.", "These runs were for 6 cuts of its faces together."]}}